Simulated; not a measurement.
{"formula": "Ti2VPd9", "space_group": "P4/mmm", "property": "magnetocrystalline anisotropy and orbital moments", "method": {"name": "r²SCAN with spin–orbit coupling, in the projected form, by second variation, summed by tetrahedra", "program": "dft", "known_error": "On 20 ferromagnetic metals in our tests, given their measured structures and orders, it had the measured easy direction for 16 and the anisotropy constant within a factor of two for 10, but another order can reverse its sign. r²SCAN has no unique form for spins that can tilt. On 60 random magnets with small cells, in the DFT code but with smearing, older PAW data and coarser k-meshes, the spin–orbit part in its multicollinear form, which we trust less, differed from the projected form's by a median of 21%, and had the other sign for 6. In the projected form, second variation came within 10% of self-consistent runs for 56 of the 58 of those that had both."}, "notes": ["In the calculated order, spins are parallel out to 11.01 Å, and opposed in 1/3 of the V–V pairs at 11.67 Å and in half at 12.31 Å. The real crystal's pattern can be another.", "The anisotropy is for 0 K, and includes the dipolar energy. We haven't tested the orbital moments against measurements.", "An element's sites are numbered as they come in the structure.", "The remaining notes are on the crystal's structure and ground state.", "r²SCAN can give a metal moments that are too large, or that the real one lacks, and can choose the wrong order."], "caution": "The crystal's structure or ground state is in some doubt; see the notes after the results.", "structure": {"cell": {"a": 3.892, "c": 11.674}, "sites": [["Ti", "2g", 0, 0, 0.3314], ["V", "1a", 0, 0, 0], ["Pd", "1c", 0.5, 0.5, 0], ["Pd", "2e", 0, 0.5, 0.5], ["Pd", "2h", 0.5, 0.5, 0.3341], ["Pd", "4i", 0, 0.5, 0.1684]], "relaxed_in": "r²SCAN", "starting_structure": "a calculated one from the Alexandria database"}, "values": {"anisotropy_constant_MJ_per_m3": -0.03, "anisotropy_energy_meV_per_magnetic_atom": -0.033, "easy_plane_at_right_angles_to": "c", "direction_is_clear_of_the_k_point_error": false, "orbital_moments_μB": {"spins along c": {"Ti": 0.004, "V": -0.006, "Pd1": 0.011, "Pd4": 0.004}, "spins along a": {"Ti": 0.004, "V": -0.02, "Pd1": 0.009, "Pd4": 0.005}}}, "ground_state": {"method": "r²SCAN", "program": "dft", "energy_above_hull_meV_per_atom": 0, "magnetic_order": "antiferromagnetic", "kind_of_order_is_decided_in_this_method": false}, "notes_on_the_results": {"notes": ["Spin–orbit coupling is added to the collinear state by second variation. In r²SCAN the spin moments within atomic spheres are V ±1.82, Pd1 ±0.03 μB.", "The spins come out lying in the plane at right angles to c. Along c they cost 0.0328 meV per magnetic atom more, so K = −0.0297 MJ/m³, to within about 0.0269 from the k-points and how they are summed. K is too near its error, so which direction is easier isn't settled.", "In meV per magnetic atom, the energy along a less that along c is made of +0.048 from spin–orbit coupling in second variation with smearing, −0.059 from removing the smearing and −0.022 from the dipolar fields between the atoms (without a sample's shape). Half the change in each element's spin–orbit energy is Ti +0.002, V −0.038, Pd +0.078. That splits what two elements cause together equally between them, and would add up to the first part if second order were exact. The shares leave out what removing the smearing adds, so they are at best a rough guide to which element causes the anisotropy.", "Orbital moments are means over a site's atoms, projected on orthogonalised (Löwdin) atomic orbitals, in second variation, and positive where parallel to the atom's spin.", "The dipolar part is summed over the spin density of the run without spin–orbit coupling. It leaves out each atom's field on itself, taking an atom to be all the points that lie nearest to it. With touching spheres as the atoms, it would be −0.0218 meV per magnetic atom, in place of −0.0219.", "In its projected form, r²SCAN sees the spin density only along the direction that is being tested, so a tilt of the spins away from that direction has no exchange field.", "The finest k-mesh has 800 points. The directions' energies are summed on it by tetrahedra, which have no smearing but converge more slowly with the k-mesh. The density, the spin and orbital moments and the elements' shares have a Gaussian smearing of 0.1 eV. The PAW data and the cutoff, of 429 eV, are the defaults of the DFT code.", "The remaining notes are on the crystal's structure and ground state.", "The magnetic order is undecided, since the lowest states are too close to rank with confidence."]}, "run_times": {"this_property": ["r²SCAN single point (24 atoms, 100 k-points, spin-polarised): 38 s on 8 vCPUs (Intel Xeon).", "NumPy and SciPy, dipolar sum over the spin density: 9 s on 8 vCPUs (Intel Xeon).", "r²SCAN single point with force-theorem magnetic anisotropy, continued from the converged state, 2 runs (24 atoms, 100 k-points, spin-polarised): 93 s and 5.0 min (800-point k-mesh for the non-self-consistent bands) on 8 vCPUs (Intel Xeon).", "Together these used 59 vCPU-minutes."]}}